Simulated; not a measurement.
{"formula": "HfIr3", "space_group": "Pm-3m", "property": "electric field gradients and quadrupole couplings", "method": {"name": "r²SCAN", "program": "dft", "known_error": "These runs use's own PAW data, which differ from the ground state's."}, "notes": ["The gradients are for atoms at rest. Vzz is the tensor's principal value of largest size. A coupling is the size of eQVzz/h, for the isotope's tabulated quadrupole moment Q (Stone, IAEA, INDC(NDS)-0833, 2021).", "Spin–orbit coupling is left out, which can move the gradients at and beside Hf and Ir. In our tests it moved some heavy elements' by next to nothing, and Bi's in Bi₂Se₃ by over half."], "caution": "Some of these results are doubtful; see the notes after them.", "values": {"sites": {"Hf": {"Vzz_1e21_V_per_m2": 0.0}, "Ir": {"Vzz_1e21_V_per_m2": -3.28, "asymmetry": 0.0, "Vzz_axis": "along ⟨100⟩", "isotope": "191Ir", "quadrupole_coupling_size_MHz": 64.6, "highest_NQR_line_MHz": 32.3}}}, "structure": {"cell": {"a": 3.942}, "sites": [["Hf", "1a", 0, 0, 0], ["Ir", "3c", 0, 0.5, 0.5]], "relaxed_in": "r²SCAN", "starting_structure": "a measured one from the Crystallography Open Database"}, "ground_state": {"method": "r²SCAN", "program": "dft", "energy_above_hull_meV_per_atom": 0, "magnetic_order": "none"}, "notes_on_the_results": {"notes": ["At Ir, a coarser mesh of k-points changes the gradient by 6%.", "Among the atoms of Ir, Vzz lies along 3 different directions.", "By Löwdin's projections in the DFT code, Ir's d orbitals hold 7.91 electrons, and dxy + dx²−y² − (dxz + dyz)/2 − dz² is +0.09, with z along the axis of Vzz. These counts move charge from anions to cations, so they compare only between sites with like neighbours, and to about 0.03 electron. A positive imbalance makes Vzz more positive, but uneven p orbitals, which aren't counted, often outweigh it.", "The gradient at Ir is less sure than the known error says."]}, "run_times": {"this_property": ["r²SCAN single point with electric field gradients (4 atoms, 16,000 k-points): 35 s on 4 vCPUs (Intel Xeon).", "r²SCAN single point with electric field gradients on a coarser k-mesh as a check (4 atoms, 6,912 k-points): 15 s on 4 vCPUs (Intel Xeon).", "r²SCAN single point (4 atoms, 3,456 k-points): 11 s on 4 vCPUs (AMD EPYC).", "Together these used 4.1 vCPU-minutes."]}}